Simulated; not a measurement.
{"series": "Exchange of hydroxide, oxide or water for Cl⁻, and a proton, to give Sn(IV) with 4 × chloride, at a net charge of q", "what_changes": "the net charge q, by protons", "about": "These values are gathered from the members' own records, and the series may have further members that aren't given here. A pair of members is compared in the methods that have both. The methods disagree on it if two put it in opposite orders, each by more than any stated margin, and it's otherwise too close to tell if one is within that margin. Signs are counted likewise. A percentage is null where the mean size is within the margin. Agreement between methods doesn't show that they're right.", "quantities": [{"quantity": "log₁₀ K of exchange, with 12 outer waters", "methods_and_checks": ["Single points in def2-TZVPD and SMD water, with any CCSD(T) in a local approximation (DLPNO) and near its basis limit, on B3LYP-D4's structures and vibrations of the lowest forms that a learned potential proposed, at 25 °C. Any CCSD(T) has ωB97M-V's outer waters. All methods share their arrangements, which scatter by about 6 kJ/mol a solute, so small differences between members may be chance. We found too few measured constants of this sort to check it. As a rough guide, this is the check of our binding constants. Against 553 binding constants that were measured, or follow from measured constants, ωB97M-V's values with 12 outer waters were 2.5 powers of ten off on average (50% of their mean size), with a mean error of +1.8."], "members": [{"member": "q = 0", "note": "[SnCl₃(OH)(H₂O)₂] + Cl⁻ + H⁺ ⇌ [SnCl₄(H₂O)₂] + H₂O.", "ωB97M-V": 0.6, "PBE0-D3(BJ)": 0.1, "r²SCAN-D4": -1.2, "CCSD(T)": 1.9}, {"member": "q = −2", "note": "[SnCl₃(OH)₃]²⁻ + Cl⁻ + H⁺ ⇌ [SnCl₄(OH)₂]²⁻ + H₂O.", "ωB97M-V": 1.3, "PBE0-D3(BJ)": 0.5, "r²SCAN-D4": -1.1, "CCSD(T)": 2.6}], "agreement": {"margin": 0.5, "all methods": {"on_each_member's_sign": {"agree": 0, "disagree": 2}, "on_each_pair's_order": {"agree": 0, "disagree": 0, "too_close_to_tell": 1}}, "PBE0-D3(BJ) against ωB97M-V": {"on_each_member's_sign": {"agree": 0, "disagree": 0, "too_close_to_tell": 2}, "on_each_pair's_order": {"agree": 0, "disagree": 0, "too_close_to_tell": 1}, "mean_difference": -0.65, "mean_absolute_difference_as_percent_of_the_mean_size": 68.4, "mean_absolute_difference_in_changes_between_members_as_percent_of_their_mean_size": 42.9}, "r²SCAN-D4 against ωB97M-V": {"on_each_member's_sign": {"agree": 0, "disagree": 2}, "on_each_pair's_order": {"agree": 0, "disagree": 0, "too_close_to_tell": 1}, "mean_difference": -2.1, "mean_absolute_difference_as_percent_of_the_mean_size": 221.1, "mean_absolute_difference_in_changes_between_members_as_percent_of_their_mean_size": 85.7}, "CCSD(T) against ωB97M-V": {"on_each_member's_sign": {"agree": 2, "disagree": 0}, "on_each_pair's_order": {"agree": 1, "disagree": 0}, "mean_difference": 1.3, "mean_absolute_difference_as_percent_of_the_mean_size": 136.8, "mean_absolute_difference_in_changes_between_members_as_percent_of_their_mean_size": 0.0}}}, {"quantity": "log₁₀ K of exchange, with no outer waters", "methods_and_checks": ["Single points in def2-TZVPD and SMD water, with any CCSD(T) in a local approximation (DLPNO) and near its basis limit, on B3LYP-D4's structures and vibrations of the lowest forms that a learned potential proposed, at 25 °C. Each species' form was chosen by ωB97M-V, allowing for outer waters, and so needn't be its lowest without them, or in another method. We found too few measured constants of this sort to check it. As a rough guide, this is the check of our binding constants. Against 553 binding constants that were measured, or follow from measured constants, ωB97M-V's values with no outer waters were 9.3 powers of ten off on average (185% of their mean size), with a mean error of +9.3."], "members": [{"member": "q = 0", "note": "[SnCl₃(OH)(H₂O)₂] + Cl⁻ + H⁺ ⇌ [SnCl₄(H₂O)₂] + H₂O.", "ωB97M-V": 4.9, "PBE0-D3(BJ)": 8.5, "r²SCAN-D4": 6.7, "LC-ωPBE-D3(BJ)": 8.2, "CCSD(T)": 7.9}, {"member": "q = −2", "note": "[SnCl₃(OH)₃]²⁻ + Cl⁻ + H⁺ ⇌ [SnCl₄(OH)₂]²⁻ + H₂O.", "ωB97M-V": 9.1, "PBE0-D3(BJ)": 12.7, "r²SCAN-D4": 11.1, "LC-ωPBE-D3(BJ)": 12.3, "CCSD(T)": 12.1}], "agreement": {"margin": 0.5, "all methods": {"on_each_member's_sign": {"agree": 2, "disagree": 0}, "on_each_pair's_order": {"agree": 1, "disagree": 0}}, "PBE0-D3(BJ) against ωB97M-V": {"on_each_member's_sign": {"agree": 2, "disagree": 0}, "on_each_pair's_order": {"agree": 1, "disagree": 0}, "mean_difference": 3.6, "mean_absolute_difference_as_percent_of_the_mean_size": 51.4, "mean_absolute_difference_in_changes_between_members_as_percent_of_their_mean_size": 0.0}, "r²SCAN-D4 against ωB97M-V": {"on_each_member's_sign": {"agree": 2, "disagree": 0}, "on_each_pair's_order": {"agree": 1, "disagree": 0}, "mean_difference": 1.9, "mean_absolute_difference_as_percent_of_the_mean_size": 27.1, "mean_absolute_difference_in_changes_between_members_as_percent_of_their_mean_size": 4.8}, "LC-ωPBE-D3(BJ) against ωB97M-V": {"on_each_member's_sign": {"agree": 2, "disagree": 0}, "on_each_pair's_order": {"agree": 1, "disagree": 0}, "mean_difference": 3.25, "mean_absolute_difference_as_percent_of_the_mean_size": 46.4, "mean_absolute_difference_in_changes_between_members_as_percent_of_their_mean_size": 2.4}, "CCSD(T) against ωB97M-V": {"on_each_member's_sign": {"agree": 2, "disagree": 0}, "on_each_pair's_order": {"agree": 1, "disagree": 0}, "mean_difference": 3.0, "mean_absolute_difference_as_percent_of_the_mean_size": 42.9, "mean_absolute_difference_in_changes_between_members_as_percent_of_their_mean_size": 0.0}}}, {"quantity": "the product's shortest bond from the centre to that ligand, in Å", "methods_and_checks": ["B3LYP-D4 in C-PCM water, with no outer waters. Each species' form was chosen by ωB97M-V, allowing for outer waters, and so needn't be its lowest without them, or in another method."], "members": [{"member": "q = 0", "note": "In [SnCl₄(H₂O)₂].", "B3LYP-D4": 2.405}, {"member": "q = −2", "note": "In [SnCl₄(OH)₂]²⁻.", "B3LYP-D4": 2.501}]}]}